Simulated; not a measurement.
{"material": "amorphous SiO₂/largely crystalline HfO₂ with an oxide layer of 75% V and 25% Nb", "family": "dipole layers between amorphous silica and largely crystalline hafnia", "design": {"dopant": "V", "codopant": "Nb", "share": 25}, "added_cations_1e14_per_cm2": {"Nb": 1.81, "V": 5.44}, "method": "Learned potentials made this structure. NEP89 quenched the two films, and PET-MAD relaxed them, and then, with every mass set to 25 u, melted the middle of the stack at 5000 K, held it at 3200 K for 4.5 ps, cooled it to 1400 K in 9 ps and then to 100 K, and relaxed it. r²SCAN at 500 eV (PAW, Γ point, dipole correction) then relaxed it for up to 12 steps, towards 0.12 eV/Å. Atoms tagged 0 stayed where the potentials put them, and those tagged 2 moved as one body. The undoped stacks' and crystalline oxides' values were calculated beforehand in the DFT code, with the same PAW files. A threshold shift is the vacuum step of a blank, which is the same stack with a layer of HfO₂, less this stack's.", "check_against_measurements": "This method missed its check: for six elements, differences between mean shifts were 0.32 V off, where 0.25 was allowed and predicting no change gives 0.44. That supports a large change's direction, and not its size. The other quantities are unchecked. No measured shift was compared for Nb. No measured shift was compared for V.", "limits": "There is no silicon channel, gate metal or fixed charge, and the layer was put at the interface by hand. The potentials have no explicit long-range electrostatics. PET-MAD's energies favour large dipoles more than r²SCAN's do, so it probably exaggerates differences between layers. The slab's free faces can set its gap. The melt's height is fixed by an assumed volume for each oxide, which the added thickness mostly repeats.", "note": "This is one small glass. Its step scatters from glass to glass by 0.6 to 1.2 V, depending on the layer, so only the mean of many is a prediction. A state's shares are as the DFT code divides it among the atoms, and another division would give other shares.", "zero_of_the_shifts": "The blank only adds HfO₂ to HfO₂, which should shift nothing, yet its vacuum step lies 0.26 ± 0.05 V from that of the stack with no layer, for an unknown cause. So the zero of these shifts is unsure by about that much, and those from the blank were mostly more negative than the measured ones.", "threshold_shift_of_all_cells_V": {"mean": -0.271, "standard_error": 0.072, "cells": 125, "mean_from_the_stack_with_no_layer": -0.012}, "r2SCAN": {"vacuum_step_hafnia_less_silica_eV": -1.832, "slab_gap_eV": 1.883, "highest_filled_state_shares": {"O": 0.95, "Si": 0.0, "Hf": 0.03, "Nb": 0.01, "V": 0.02}, "lowest_empty_state_shares": {"O": 0.25, "Si": 0.0, "Hf": 0.02, "Nb": 0.01, "V": 0.72}, "threshold_shift_V": 0.142, "largest_force_left_eV_per_angstrom": 0.188, "dopants": {"Nb": {"effective_coordination_number": 4.06, "oxygen_bond_angstrom": 1.891, "share_of_its_oxygens_on_Si": 0.0, "share_of_its_oxygens_on_Hf": 0.62}, "V": {"effective_coordination_number": 3.95, "oxygen_bond_angstrom": 1.747, "share_of_its_oxygens_on_Si": 0.09, "share_of_its_oxygens_on_Hf": 0.5}}, "Si_O_Si_bridges": 47, "oxygens_on_one_Si": 2, "O_O_bonds": 0}, "structure_from_the_learned_potentials": {"cell_angstrom": [10.5, 10.5, 30.0], "elements": "O O O O O O O O O Si O O Si Si O Si Si Si O O O O O O O Si O O O O O Si O O O O O O O O O O Si Si Si O Si O O O Si O O O Si Si O O Si Si Si O Si O Si Si O O Si O Si Si O Hf O O O O O O O Hf Hf O O O Hf Hf O Hf O O O Hf Hf O Hf O O O Hf O O O O O O Hf O O O O Hf O O Hf O Hf Hf O O O O Hf O Hf O O O O O Hf O Hf Hf O Hf Hf O Hf O Hf O O O O Nb O O O O O O V O V V O O O O Nb O V O O O V V O O O", "tags": "1001000100101011101011011101100011011110001100100000001011101111101100002221211212211121211222111111121212112122211111221221121112222212212221221111111111111111111111111111", "positions_angstrom": [[2.376, 2.597, 10.244], [7.977, 2.748, 6.917], [0.426, 9.484, 7.499], [2.652, 9.656, 12.398], [2.584, 2.646, 5.79], [4.185, 0.449, 6.251], [9.515, 9.741, 5.313], [1.59, 5.761, 9.906], [2.039, 4.202, 7.816], [7.746, 1.691, 8.113], [0.083, 9.847, 12.289], [6.371, 1.012, 7.656], [2.561, 1.158, 9.508], [0.568, 9.525, 5.873], [6.394, 3.76, 12.392], [5.272, 4.932, 9.73], [1.443, 5.852, 11.513], [9.56, 9.828, 8.287], [6.421, 9.966, 10.228], [1.297, 8.131, 5.376], [8.538, 6.169, 10.152], [4.048, 0.554, 9.742], [8.597, 4.931, 5.676], [8.612, 8.203, 11.876], [7.472, 1.955, 9.705], [2.316, 2.889, 11.858], [0.085, 3.268, 6.288], [7.847, 5.907, 12.645], [5.6, 5.847, 11.089], [8.351, 9.051, 7.532], [9.152, 0.88, 8.117], [5.559, 10.349, 6.909], [3.795, 2.861, 12.516], [10.448, 6.289, 11.941], [2.138, 6.81, 7.551], [1.525, 0.178, 10.277], [9.621, 9.387, 9.823], [5.867, 1.392, 11.767], [1.692, 4.359, 12.122], [9.245, 4.48, 8.26], [2.243, 1.184, 7.942], [7.773, 6.522, 7.627], [8.896, 6.635, 11.656], [3.452, 8.304, 12.008], [9.147, 3.828, 6.751], [1.614, 5.299, 5.493], [5.221, 2.854, 11.765], [8.038, 7.598, 5.29], [1.598, 0.23, 5.54], [6.657, 4.666, 8.886], [1.607, 3.85, 6.298], [4.051, 5.562, 8.809], [10.165, 6.702, 6.656], [6.602, 9.758, 5.769], [7.039, 0.838, 10.825], [1.216, 6.734, 6.216], [1.509, 1.618, 12.495], [4.548, 8.174, 13.209], [4.924, 9.681, 9.688], [2.69, 1.112, 6.372], [6.339, 5.36, 12.496], [2.52, 6.971, 12.005], [9.274, 9.582, 11.394], [4.175, 8.528, 10.557], [1.443, 0.096, 11.907], [8.066, 5.465, 8.807], [4.893, 3.459, 10.279], [8.342, 0.374, 11.641], [8.619, 6.443, 6.254], [5.19, 9.317, 8.141], [2.451, 5.576, 8.564], [8.099, 9.102, 5.92], [5.549, 3.914, 22.893], [4.079, 7.414, 24.28], [2.784, 2.167, 24.655], [4.356, 5.458, 20.956], [5.226, 9.164, 24.706], [6.979, 5.668, 21.048], [5.247, 10.292, 14.738], [8.078, 3.915, 22.703], [3.553, 6.15, 18.603], [6.666, 5.664, 23.184], [1.415, 2.167, 23.18], [1.691, 2.189, 20.989], [8.729, 7.16, 16.429], [1.15, 5.72, 17.446], [1.416, 9.166, 23.178], [0.415, 5.907, 19.444], [10.477, 2.164, 24.707], [3.074, 0.58, 20.571], [9.546, 9.662, 16.192], [2.784, 9.168, 24.653], [2.782, 5.67, 24.654], [4.079, 0.414, 24.283], [8.478, 3.937, 20.611], [4.299, 2.214, 20.922], [3.123, 3.84, 20.616], [3.103, 9.198, 15.489], [5.346, 7.459, 19.747], [3.743, 1.028, 16.427], [5.656, 9.399, 19.294], [2.829, 7.416, 22.696], [2.002, 0.676, 18.756], [5.224, 5.663, 24.705], [9.518, 2.087, 20.628], [8.033, 5.667, 24.659], [7.025, 2.092, 21.081], [5.778, 2.261, 19.36], [0.299, 3.916, 22.894], [6.985, 9.214, 20.937], [0.3, 7.416, 22.892], [10.477, 9.166, 24.706], [9.33, 7.415, 24.286], [9.758, 1.921, 17.455], [6.166, 7.974, 15.652], [5.736, 5.506, 19.282], [1.634, 7.666, 19.706], [0.373, 2.142, 19.072], [4.078, 3.913, 24.284], [8.079, 0.415, 22.701], [9.502, 8.996, 20.968], [8.035, 2.167, 24.66], [8.081, 7.414, 22.701], [8.464, 0.462, 17.227], [1.739, 5.479, 20.949], [6.666, 2.166, 23.185], [1.392, 9.677, 20.99], [4.004, 9.247, 20.735], [5.946, 5.77, 16.957], [2.829, 0.416, 22.697], [5.551, 0.416, 22.893], [9.332, 0.414, 24.284], [0.3, 0.415, 22.889], [1.414, 5.667, 23.18], [3.442, 7.26, 20.598], [5.226, 2.164, 24.71], [6.667, 9.165, 23.183], [8.419, 0.393, 20.663], [5.553, 7.414, 22.892], [9.329, 3.915, 24.287], [8.035, 9.168, 24.658], [8.183, 7.34, 20.5], [2.826, 3.916, 22.699], [10.476, 5.666, 24.708], [2.003, 3.559, 18.765], [5.855, 2.284, 17.333], [2.769, 4.855, 17.587], [9.466, 5.83, 20.884], [1.184, 8.981, 17.549], [10.041, 4.062, 19.238], [4.48, 3.851, 18.939], [3.738, 4.317, 16.022], [5.538, 5.638, 13.89], [4.896, 5.57, 15.528], [3.856, 6.795, 15.609], [0.335, 9.06, 19.749], [5.589, 1.506, 15.834], [7.455, 6.593, 18.687], [5.507, 2.674, 14.768], [0.613, 7.81, 15.191], [9.803, 7.616, 19.002], [2.976, 10.12, 17.284], [7.084, 3.886, 19.206], [10.412, 8.227, 16.526], [4.264, 8.942, 17.807], [7.234, 0.61, 19.005], [9.929, 0.017, 19.116], [7.182, 7.39, 16.995], [4.651, 8.775, 14.864], [7.186, 8.941, 17.829], [7.266, 0.846, 15.786], [4.568, 0.591, 19.084]]}, "structure_after_r2SCAN": {"cell_angstrom": [10.5, 10.5, 30.0], "elements": "O O O O O O O O O Si O O Si Si O Si Si Si O O O O O O O Si O O O O O Si O O O O O O O O O O Si Si Si O Si O O O Si O O O Si Si O O Si Si Si O Si O Si Si O O Si O Si Si O Hf O O O O O O O Hf Hf O O O Hf Hf O Hf O O O Hf Hf O Hf O O O Hf O O O O O O Hf O O O O Hf O O Hf O Hf Hf O O O O Hf O Hf O O O O O Hf O Hf Hf O Hf Hf O Hf O Hf O O O O Nb O O O O O O V O V V O O O O Nb O V O O O V V O O O", "tags": "1001000100101011101011011101100011011110001100100000001011101111101100002221211212211121211222111111121212112122211111221221121112222212212221221111111111111111111111111111", "positions_angstrom": [[2.393, 2.615, 10.245], [7.977, 2.748, 6.917], [0.426, 9.484, 7.499], [2.656, 9.701, 12.391], [2.584, 2.646, 5.79], [4.185, 0.449, 6.251], [9.515, 9.741, 5.313], [1.599, 5.768, 9.909], [2.039, 4.202, 7.816], [7.746, 1.691, 8.113], [0.088, 9.886, 12.29], [6.371, 1.012, 7.656], [2.567, 1.175, 9.506], [0.568, 9.525, 5.873], [6.439, 3.811, 12.305], [5.273, 4.941, 9.707], [1.459, 5.879, 11.513], [9.56, 9.828, 8.287], [6.43, 9.992, 10.22], [1.297, 8.131, 5.376], [8.548, 6.182, 10.145], [4.05, 0.563, 9.741], [8.597, 4.931, 5.676], [8.628, 8.228, 11.875], [7.473, 1.976, 9.7], [2.335, 2.918, 11.853], [0.085, 3.268, 6.288], [7.857, 5.946, 12.633], [5.62, 5.899, 11.021], [8.351, 9.051, 7.532], [9.152, 0.88, 8.117], [5.559, 10.349, 6.909], [3.815, 2.893, 12.516], [10.459, 6.308, 11.934], [2.138, 6.81, 7.551], [1.515, 0.214, 10.276], [9.631, 9.394, 9.825], [5.878, 1.417, 11.768], [1.726, 4.394, 12.129], [9.245, 4.48, 8.26], [2.243, 1.184, 7.942], [7.773, 6.522, 7.627], [8.913, 6.664, 11.642], [3.45, 8.343, 12.03], [9.147, 3.828, 6.751], [1.614, 5.299, 5.493], [5.239, 2.883, 11.758], [8.038, 7.598, 5.29], [1.598, 0.23, 5.54], [6.657, 4.666, 8.886], [1.607, 3.85, 6.298], [4.051, 5.562, 8.809], [10.165, 6.702, 6.656], [6.602, 9.758, 5.769], [7.046, 0.862, 10.821], [1.216, 6.734, 6.216], [1.524, 1.655, 12.5], [4.496, 8.225, 13.284], [4.933, 9.696, 9.69], [2.69, 1.112, 6.372], [6.364, 5.405, 12.405], [2.524, 7.01, 12.002], [9.282, 9.61, 11.394], [4.212, 8.554, 10.6], [1.444, 0.137, 11.904], [8.066, 5.465, 8.807], [4.885, 3.479, 10.274], [8.349, 0.399, 11.636], [8.619, 6.443, 6.254], [5.19, 9.317, 8.141], [2.451, 5.576, 8.564], [8.099, 9.102, 5.92], [5.759, 3.895, 22.642], [4.29, 7.396, 24.03], [2.994, 2.149, 24.405], [4.588, 5.443, 20.745], [5.436, 9.145, 24.455], [7.203, 5.663, 20.815], [5.466, 10.174, 14.814], [8.289, 3.897, 22.452], [3.65, 6.132, 18.456], [6.876, 5.645, 22.933], [1.625, 2.148, 22.93], [1.892, 2.196, 20.757], [8.925, 7.105, 16.192], [1.321, 5.737, 17.187], [1.626, 9.147, 22.928], [0.645, 5.851, 19.211], [10.687, 2.145, 24.456], [3.265, 0.592, 20.329], [9.776, 9.614, 16.057], [2.995, 9.15, 24.402], [2.993, 5.652, 24.404], [4.289, 0.395, 24.032], [8.676, 3.942, 20.376], [4.502, 2.188, 20.651], [3.333, 3.84, 20.361], [3.079, 9.387, 15.357], [5.505, 7.448, 19.401], [3.933, 1.204, 16.202], [5.844, 9.366, 18.975], [3.039, 7.397, 22.445], [2.21, 0.814, 18.516], [5.434, 5.645, 24.455], [9.696, 2.095, 20.405], [8.244, 5.648, 24.409], [7.204, 2.045, 20.824], [5.978, 2.243, 19.1], [0.509, 3.898, 22.643], [7.168, 9.184, 20.652], [0.51, 7.398, 22.642], [10.688, 9.147, 24.455], [9.54, 7.397, 24.035], [9.988, 1.976, 17.183], [6.229, 7.634, 15.429], [5.959, 5.481, 19.069], [1.802, 7.613, 19.612], [0.545, 2.168, 18.845], [4.288, 3.895, 24.033], [8.29, 0.397, 22.451], [9.709, 8.984, 20.639], [8.246, 2.149, 24.41], [8.291, 7.396, 22.451], [8.72, 0.513, 16.992], [1.95, 5.436, 20.738], [6.877, 2.147, 22.935], [1.579, 9.729, 20.682], [4.172, 9.231, 20.402], [6.154, 5.742, 16.89], [3.039, 0.398, 22.446], [5.761, 0.397, 22.643], [9.542, 0.396, 24.034], [0.511, 0.397, 22.639], [1.625, 5.649, 22.929], [3.66, 7.223, 20.372], [5.436, 2.146, 24.46], [6.877, 9.147, 22.932], [8.619, 0.365, 20.399], [5.763, 7.396, 22.642], [9.539, 3.896, 24.037], [8.245, 9.15, 24.408], [8.439, 7.345, 20.266], [3.037, 3.897, 22.449], [10.687, 5.647, 24.458], [2.172, 3.635, 18.539], [6.122, 2.261, 17.085], [2.956, 4.904, 17.314], [9.705, 5.835, 20.646], [1.35, 9.058, 17.576], [10.197, 4.063, 18.993], [4.688, 3.841, 18.703], [4.101, 4.424, 15.858], [5.462, 5.701, 13.726], [5.08, 5.851, 15.418], [3.831, 6.889, 15.647], [0.616, 9.055, 19.408], [5.891, 1.474, 15.582], [7.715, 6.569, 18.503], [5.735, 2.591, 14.489], [0.885, 7.733, 15.233], [10.067, 7.587, 18.658], [3.246, 10.326, 17.094], [7.284, 3.851, 18.98], [10.591, 8.183, 16.503], [4.631, 9.048, 17.273], [7.42, 0.568, 18.728], [10.1, 0.08, 18.872], [7.397, 7.297, 16.808], [4.651, 8.755, 14.955], [7.36, 8.879, 17.513], [7.576, 0.874, 15.486], [4.703, 0.556, 18.757]]}, "run_times": ["melt and quench of 2 cells with the learned potential PET-MAD, 64 runs (172 atoms): 3,737 to 7,446 s each on 4 vCPUs (AMD EPYC, Intel Xeon).", "r²SCAN relaxation, 128 runs (172 atoms): 113 to 1,363 s each on 16 vCPUs (AMD EPYC, Intel Xeon).", "HSE06 single point, 4 runs (172 atoms): 660 to 1,230 s each on 16 vCPUs (AMD EPYC, Intel Xeon)."]}